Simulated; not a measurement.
{"material": "amorphous SiO₂/largely crystalline HfO₂ with an oxide layer of 75% Ag and 25% Be", "family": "dipole layers between amorphous silica and largely crystalline hafnia", "design": {"dopant": "Be", "codopant": "Ag", "share": 75}, "added_cations_1e14_per_cm2": {"Ag": 5.44, "Be": 1.81}, "method": "Learned potentials made this structure. NEP89 quenched the two films, and PET-MAD relaxed them, and then, with every mass set to 25 u, melted the middle of the stack at 5000 K, held it at 3200 K for 4.5 ps, cooled it to 1400 K in 9 ps and then to 100 K, and relaxed it. r²SCAN at 500 eV (PAW, Γ point, dipole correction) then relaxed it for up to 12 steps, towards 0.12 eV/Å. Atoms tagged 0 stayed where the potentials put them, and those tagged 2 moved as one body. The undoped stacks' and crystalline oxides' values were calculated beforehand in the DFT code, with the same PAW files. A threshold shift is the vacuum step of a blank, which is the same stack with a layer of HfO₂, less this stack's.", "check_against_measurements": "This method missed its check: for six elements, differences between mean shifts were 0.32 V off, where 0.25 was allowed and predicting no change gives 0.44. That supports a large change's direction, and not its size. The other quantities are unchecked. No measured shift was compared for Ag. No measured shift was compared for Be.", "limits": "There is no silicon channel, gate metal or fixed charge, and the layer was put at the interface by hand. The potentials have no explicit long-range electrostatics. PET-MAD's energies favour large dipoles more than r²SCAN's do, so it probably exaggerates differences between layers. The slab's free faces can set its gap. The melt's height is fixed by an assumed volume for each oxide, which the added thickness mostly repeats.", "note": "This is one small glass. Its step scatters from glass to glass by 0.6 to 1.2 V, depending on the layer, so only the mean of many is a prediction. A state's shares are as the DFT code divides it among the atoms, and another division would give other shares.", "zero_of_the_shifts": "The blank only adds HfO₂ to HfO₂, which should shift nothing, yet its vacuum step lies 0.26 ± 0.05 V from that of the stack with no layer, for an unknown cause. So the zero of these shifts is unsure by about that much, and those from the blank were mostly more negative than the measured ones.", "threshold_shift_of_all_cells_V": {"mean": -0.872, "standard_error": 0.078, "cells": 122, "mean_from_the_stack_with_no_layer": -0.612}, "r2SCAN": {"vacuum_step_hafnia_less_silica_eV": -2.27, "slab_gap_eV": 1.806, "highest_filled_state_shares": {"Si": 0.02, "O": 0.36, "Hf": 0.0, "Ag": 0.61, "Be": 0.01}, "lowest_empty_state_shares": {"Si": 0.0, "O": 0.4, "Hf": 0.59, "Ag": 0.01, "Be": 0.0}, "threshold_shift_V": 1.029, "largest_force_left_eV_per_angstrom": 0.09, "dopants": {"Ag": {"effective_coordination_number": 3.08, "oxygen_bond_angstrom": 2.321, "share_of_its_oxygens_on_Si": 0.79, "share_of_its_oxygens_on_Hf": 0.29}, "Be": {"effective_coordination_number": 3.22, "oxygen_bond_angstrom": 1.604, "share_of_its_oxygens_on_Si": 0.71, "share_of_its_oxygens_on_Hf": 0.29}}, "Si_O_Si_bridges": 41, "oxygens_on_one_Si": 14, "O_O_bonds": 0}, "structure_from_the_learned_potentials": {"cell_angstrom": [10.5, 10.5, 28.0], "elements": "Si Si O O O O Si Si O Si Si Si O O Si O O O O O Si Si Si O Si Si O O Si Si O Si O O O O O Si Si O O O O O O O O O O O Si O Si O O O Si O O O Si O O O O O O O O Si Si O O O O O Hf Hf Hf O O O Hf O O O O O Hf O Hf O Hf O O O O Hf O O Hf O Hf Hf Hf O O Hf Hf O Hf O O O O O Hf O O O O O Hf Hf Hf O Hf O Hf O O O O O O Hf O O O O O Hf O Hf O Ag O O O Ag Ag Be Ag Be Ag Ag O", "tags": "1110111010001000001010101001111100010000111001100100101001011110011001011121111112121222212121211222122211121122221211122121211222111122222211211111111111111", "positions_angstrom": [[10.141, 0.992, 15.751], [8.047, 1.175, 9.071], [1.781, 5.654, 9.407], [2.651, 1.291, 7.101], [6.171, 7.658, 17.261], [6.972, 7.221, 12.841], [3.229, 7.549, 14.711], [8.625, 1.405, 5.992], [2.964, 9.842, 11.174], [2.862, 2.906, 7.032], [1.826, 6.92, 8.384], [10.411, 3.842, 5.942], [5.106, 6.695, 11.118], [6.499, 3.457, 7.265], [7.624, 4.631, 7.309], [4.256, 3.054, 6.11], [7.015, 5.874, 6.485], [8.949, 10.359, 5.569], [5.777, 9.294, 11.924], [7.37, 8.236, 5.443], [6.457, 7.422, 14.376], [3.783, 0.12, 7.139], [2.308, 4.16, 9.738], [3.461, 9.398, 6.108], [6.266, 7.878, 11.46], [7.291, 8.768, 8.65], [8.755, 1.414, 7.635], [6.419, 4.238, 17.5], [0.489, 1.517, 10.327], [6.73, 3.991, 9.654], [6.258, 4.238, 11.284], [4.882, 5.159, 10.73], [2.096, 7.242, 5.238], [6.136, 8.044, 7.76], [7.091, 1.838, 5.506], [2.804, 6.153, 15.596], [9.135, 4.276, 6.855], [0.604, 6.722, 5.726], [6.324, 7.329, 6.296], [3.176, 3.6, 8.49], [0.586, 1.322, 11.93], [7.117, 8.757, 15.098], [7.092, 2.412, 9.59], [7.843, 4.937, 8.873], [9.776, 2.42, 5.36], [7.256, 7.994, 10.108], [1.712, 8.326, 9.216], [1.421, 3.504, 6.525], [3.222, 7.095, 7.561], [1.116, 3.068, 10.043], [3.409, 7.758, 6.083], [8.639, 8.682, 7.691], [7.608, 4.353, 14.928], [4.869, 7.239, 5.574], [3.454, 7.667, 17.408], [10.0, 7.893, 5.461], [8.78, 8.806, 6.042], [1.328, 0.438, 9.455], [7.026, 10.352, 8.898], [5.353, 4.771, 9.214], [1.99, 5.434, 14.255], [2.833, 4.176, 13.834], [10.373, 10.379, 14.657], [5.224, 0.85, 6.914], [3.758, 9.966, 8.6], [2.311, 6.913, 13.477], [3.43, 4.448, 10.937], [0.204, 5.249, 5.105], [0.657, 6.54, 7.343], [2.466, 9.745, 9.658], [5.748, 2.313, 6.393], [9.369, 1.266, 10.035], [10.249, 2.544, 15.351], [3.71, 2.412, 19.091], [7.963, 2.447, 22.889], [6.204, 0.607, 17.185], [7.429, 6.035, 17.418], [4.885, 4.173, 18.811], [4.881, 7.708, 18.833], [0.83, 4.182, 17.178], [3.318, 0.746, 17.215], [2.713, 5.952, 22.883], [10.072, 7.719, 18.683], [10.404, 2.45, 22.832], [0.947, 9.539, 19.093], [7.965, 5.946, 22.884], [2.706, 9.451, 22.887], [10.358, 7.703, 20.876], [9.109, 7.699, 22.462], [0.757, 0.8, 17.055], [6.522, 9.447, 21.362], [0.983, 2.418, 19.206], [9.11, 0.696, 22.464], [0.955, 7.665, 17.269], [7.636, 4.194, 21.073], [8.969, 5.819, 18.757], [8.895, 9.533, 18.746], [3.856, 0.698, 22.462], [5.108, 0.697, 20.878], [7.638, 0.695, 21.076], [2.313, 2.461, 17.641], [5.109, 7.696, 20.875], [3.856, 7.7, 22.459], [3.859, 4.199, 22.464], [10.045, 0.668, 18.76], [3.691, 9.478, 18.987], [7.827, 4.058, 13.363], [1.273, 5.952, 21.356], [7.394, 9.321, 17.216], [3.756, 5.894, 19.08], [6.523, 5.946, 21.361], [7.637, 7.698, 21.074], [5.108, 4.198, 20.879], [10.36, 0.698, 20.876], [2.643, 8.934, 15.312], [10.405, 5.951, 22.829], [2.342, 5.94, 17.615], [6.252, 9.423, 19.134], [8.767, 4.634, 16.11], [2.386, 7.703, 21.068], [2.388, 0.702, 21.071], [8.72, 7.689, 17.096], [6.522, 2.444, 21.362], [7.291, 2.325, 17.286], [1.27, 9.452, 21.357], [8.977, 2.536, 18.521], [4.839, 0.654, 18.76], [10.401, 9.452, 22.832], [1.273, 2.451, 21.359], [2.711, 2.451, 22.888], [6.235, 2.349, 19.156], [4.827, 7.527, 14.47], [0.975, 5.923, 19.217], [6.216, 1.853, 12.594], [5.147, 9.447, 22.83], [9.11, 4.196, 22.46], [5.153, 2.447, 22.836], [5.155, 5.951, 22.835], [7.958, 9.448, 22.895], [2.387, 4.2, 21.073], [3.408, 4.125, 17.31], [10.147, 4.2, 18.814], [10.359, 4.197, 20.874], [2.347, 9.362, 17.389], [6.287, 6.033, 19.228], [9.402, 2.418, 12.946], [6.889, 5.932, 15.165], [0.462, 5.216, 14.691], [8.76, 0.687, 16.701], [1.681, 9.974, 13.072], [6.807, 0.119, 13.717], [6.718, 3.242, 12.538], [4.573, 0.689, 11.782], [10.358, 4.151, 15.698], [1.907, 2.621, 12.909], [10.322, 8.151, 15.061], [6.933, 2.962, 15.441]]}, "structure_after_r2SCAN": {"cell_angstrom": [10.5, 10.5, 28.0], "elements": "Si Si O O O O Si Si O Si Si Si O O Si O O O O O Si Si Si O Si Si O O Si Si O Si O O O O O Si Si O O O O O O O O O O O Si O Si O O O Si O O O Si O O O O O O O O Si Si O O O O O Hf Hf Hf O O O Hf O O O O O Hf O Hf O Hf O O O O Hf O O Hf O Hf Hf Hf O O Hf Hf O Hf O O O O O Hf O O O O O Hf Hf Hf O Hf O Hf O O O O O O Hf O O O O O Hf O Hf O Ag O O O Ag Ag Be Ag Be Ag Ag O", "tags": "1110111010001000001010101001111100010000111001100100101001011110011001011121111112121222212121211222122211121122221211122121211222111122222211211111111111111", "positions_angstrom": [[10.656, 0.573, 15.476], [8.072, 1.15, 9.067], [1.792, 5.65, 9.405], [2.651, 1.291, 7.101], [6.708, 7.235, 17.024], [7.302, 6.954, 12.626], [3.698, 7.124, 14.461], [8.625, 1.405, 5.992], [3.061, 9.703, 11.131], [2.862, 2.906, 7.032], [1.826, 6.92, 8.384], [10.411, 3.842, 5.942], [5.191, 6.581, 11.125], [6.499, 3.457, 7.265], [7.624, 4.631, 7.309], [4.256, 3.054, 6.11], [7.015, 5.874, 6.485], [8.949, 10.359, 5.569], [5.828, 9.036, 12.048], [7.37, 8.236, 5.443], [6.912, 7.06, 14.194], [3.783, 0.12, 7.139], [2.3, 4.149, 9.735], [3.461, 9.398, 6.108], [6.393, 7.714, 11.433], [7.291, 8.768, 8.65], [8.755, 1.414, 7.635], [6.967, 3.814, 17.216], [0.52, 1.502, 10.347], [6.749, 3.959, 9.631], [6.276, 4.133, 11.271], [4.899, 5.062, 10.74], [2.096, 7.242, 5.238], [6.136, 8.044, 7.76], [7.091, 1.838, 5.506], [3.274, 5.728, 15.346], [9.135, 4.276, 6.855], [0.604, 6.722, 5.726], [6.324, 7.329, 6.296], [3.176, 3.6, 8.49], [0.574, 1.283, 11.933], [7.587, 8.376, 14.919], [7.135, 2.396, 9.567], [7.843, 4.937, 8.873], [9.776, 2.42, 5.36], [7.308, 7.965, 10.07], [1.688, 8.329, 9.194], [1.421, 3.504, 6.525], [3.222, 7.095, 7.561], [1.117, 3.056, 10.047], [3.409, 7.758, 6.083], [8.639, 8.682, 7.691], [8.123, 4.029, 14.64], [4.869, 7.239, 5.574], [3.976, 7.234, 17.15], [10.0, 7.893, 5.461], [8.78, 8.806, 6.042], [1.39, 0.438, 9.487], [7.026, 10.352, 8.898], [5.354, 4.701, 9.216], [2.544, 4.963, 13.985], [3.422, 3.693, 13.676], [10.837, 9.868, 14.468], [5.224, 0.85, 6.914], [3.758, 9.966, 8.6], [2.865, 6.438, 13.199], [3.423, 4.415, 10.934], [0.204, 5.249, 5.105], [0.657, 6.54, 7.343], [2.486, 9.713, 9.646], [5.748, 2.313, 6.393], [9.406, 1.215, 10.011], [10.735, 2.115, 15.08], [4.258, 1.983, 18.8], [8.506, 2.015, 22.6], [6.736, 0.204, 16.896], [7.976, 5.626, 17.142], [5.437, 3.747, 18.517], [5.41, 7.278, 18.551], [1.372, 3.76, 16.88], [3.861, 0.314, 16.932], [3.257, 5.519, 22.594], [10.598, 7.298, 18.397], [10.948, 2.018, 22.543], [1.496, 9.125, 18.818], [8.508, 5.513, 22.595], [3.25, 9.018, 22.598], [10.902, 7.27, 20.586], [9.653, 7.266, 22.173], [1.29, 0.388, 16.768], [7.066, 9.014, 21.073], [1.546, 1.994, 18.92], [9.654, 0.264, 22.175], [1.48, 7.232, 17.012], [8.179, 3.761, 20.783], [9.53, 5.387, 18.465], [9.45, 9.114, 18.488], [4.4, 0.266, 22.173], [5.652, 0.265, 20.588], [8.181, 0.262, 20.787], [2.868, 2.033, 17.339], [5.653, 7.264, 20.586], [4.4, 7.267, 22.17], [4.403, 3.767, 22.175], [10.589, 0.246, 18.469], [4.242, 9.054, 18.703], [8.167, 3.896, 13.065], [1.817, 5.519, 21.067], [7.928, 8.908, 16.94], [4.308, 5.46, 18.81], [7.066, 5.513, 21.072], [8.18, 7.266, 20.785], [5.652, 3.765, 20.59], [10.904, 0.266, 20.587], [3.084, 8.482, 15.076], [10.949, 5.518, 22.54], [2.882, 5.505, 17.351], [6.794, 9.014, 18.868], [9.317, 4.293, 15.792], [2.93, 7.27, 20.779], [2.932, 0.269, 20.782], [9.246, 7.281, 16.841], [7.066, 2.012, 21.073], [7.849, 1.905, 16.988], [1.814, 9.019, 21.068], [9.523, 2.125, 18.245], [5.38, 0.229, 18.463], [10.944, 9.019, 22.542], [1.817, 2.018, 21.07], [3.255, 2.018, 22.599], [6.787, 1.928, 18.878], [5.298, 7.107, 14.357], [1.531, 5.472, 18.951], [6.654, 1.673, 12.462], [5.691, 9.014, 22.54], [9.654, 3.763, 22.17], [5.697, 2.014, 22.547], [5.699, 5.518, 22.546], [8.502, 9.015, 22.606], [2.931, 3.768, 20.783], [3.961, 3.7, 17.033], [10.706, 3.772, 18.515], [10.903, 3.764, 20.585], [2.875, 8.935, 17.112], [6.834, 5.591, 18.958], [8.982, 1.385, 12.704], [7.399, 5.595, 14.968], [0.996, 4.776, 14.372], [9.299, 0.264, 16.46], [1.826, 9.754, 12.868], [6.964, -0.209, 13.61], [6.975, 3.123, 12.382], [4.759, 0.591, 11.75], [10.872, 3.709, 15.363], [2.317, 2.148, 12.811], [10.994, 7.529, 14.622], [7.547, 2.588, 15.162]]}, "run_times": ["melt and quench of 2 cells with the learned potential PET-MAD, 64 runs (157 atoms): 2,013 to 5,368 s each on 4 vCPUs (AMD EPYC, Intel Xeon).", "r²SCAN relaxation, 124 runs (157 atoms): 107 to 749 s each on 16 vCPUs (AMD EPYC, Intel Xeon).", "HSE06 single point, 4 runs (157 atoms): 592 to 692 s each on 16 vCPUs (AMD EPYC)."]}